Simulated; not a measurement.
{"formula": "BiInSbO6", "space_group": "P4_2nm", "property": "orbital make-up of the electronic states", "method": {"name": "r²SCAN, with Löwdin's projections of the states", "program": "our DFT code", "known_error": "In our tests on 61 crystals, our DFT code and VASP agreed within 0.05 eV on a centre and 1 point on a share nine times in ten, but another choice of orbitals often changes a share by 10 to 60% of itself, and typically moves a centre by 0.1 eV, or by 0.3 for an early metal's d and 0.7 for a metal's p."}, "notes": ["Our DFT code projects the states on free atoms' orbitals, made orthogonal by Löwdin's method, and our own script averages over energy, so counts and shares are approximate.", "A shell's centre is the mean energy of the middle 80% of its filled states, over all its element's atoms, and its marks are the means around their 10% and 90% points. Its count includes its share of the bonds, so a formally empty shell has one too.", "What a shell has below the lowest energy that is counted, as in the 2s bands of N, O and F, is left out, so its count can be short.", "Densities of states are of both spins, and are converged to about 5%, except beside narrow peaks and in dips. Those at the Fermi level are averaged over about 0.1 eV, so beside a steep edge they take in its tail.", "The rest of the states lies in shells that aren't named, such as most elements' outer s, or in no orbital, as between the atoms.", "These states are calculated without spin–orbit coupling, which would split Bi 6p, In 5p and Sb 5p.", "The remaining notes are on the crystal's structure and ground state.", "By the formula's charges, its Bi or Sb has a partly filled s shell, so in the real crystal those ions may split into two valences and open a gap. In our tests BaBiO₃, SrBiO₃ and BiO₂ were metals with one Bi site, but had gaps in lower forms with two."], "structure": {"cell": {"a": 4.893, "c": 9.96}, "sites": [["Bi", "2a", 0, 0, 0], ["In", "2a", 0, 0, 0.3307], ["Sb", "2a", 0, 0, 0.6662], ["O", "4c", 0.1825, 0.1825, 0.5094], ["O", "4c", 0.1901, 0.1901, 0.8175], ["O", "4c", 0.2111, 0.2111, 0.1685]], "relaxed_in": "r²SCAN", "starting_structure": "a calculated one from the Alexandria database"}, "values": {"filled_shells": {"Bi 6s": {"electrons_per_atom": 1.5, "centre_eV": -9.07, "lower_mark_eV": -11.0, "upper_mark_eV": -0.6}, "Bi 6p": {"electrons_per_atom": 1.2, "centre_eV": -5.1, "lower_mark_eV": -6.9, "upper_mark_eV": -3.4}, "In 5s": {"electrons_per_atom": 0.5, "centre_eV": -6.28, "lower_mark_eV": -8.3, "upper_mark_eV": -3.9}, "In 5p": {"electrons_per_atom": 0.7, "centre_eV": -4.56, "lower_mark_eV": -6.7, "upper_mark_eV": -3.0}, "Sb 5s": {"electrons_per_atom": 0.7, "centre_eV": -9.16, "lower_mark_eV": -11.0, "upper_mark_eV": -6.7}, "Sb 5p": {"electrons_per_atom": 1.1, "centre_eV": -5.69, "lower_mark_eV": -6.9, "upper_mark_eV": -3.9}, "O 2p": {"electrons_per_atom": 5.0, "centre_eV": -3.59, "lower_mark_eV": -6.9, "upper_mark_eV": -1.9}}, "states_at_the_fermi_level_per_eV_per_atom": 0.24, "mean_states_per_eV_per_atom_in_ranges_from_the_fermi_level": {"−1.5 to 0 eV": 0.082, "−0.3 to 0 eV": 0.24, "0 to 0.3 eV": 0.27, "0 to 1.5 eV": 0.074}, "shares_at_the_fermi_level_percent": {"O 2p": 65, "Bi 6s": 26, "Sb 5p": 1, "In 5p": 1, "Sb 5s": 1, "the rest": 5}, "states_at_the_fermi_level_per_eV_per_atom_of_its_element": {"Bi 6s": 0.56, "Bi 6p": 0.011, "In 5s": 0.01, "In 5p": 0.02, "Sb 5s": 0.017, "Sb 5p": 0.025, "O 2p": 0.24}}, "ground_state": {"method": "r²SCAN", "program": "our DFT code", "energy_above_hull_meV_per_atom": 70, "magnetic_order": "none"}, "notes_on_the_results": {"notes": ["Energies are from the Fermi level, and states are counted down to −12 eV, or −17 for Bi 6s, In 5s and Sb 5s. A shell may have gaps between its marks, so its centre is a mean and needn't be a level. Weight in a distant band can pull a mark far out, and the centre too.", "Within 1.5 eV of the Fermi level the density of states, per eV and atom and averaged over about 0.1 eV, is highest (0.32) at +0.25 eV. It stays above half of that from −0.28 to +0.38 eV. Within 1.5 eV of the Fermi level it is lowest (0.000) at the upper end of that range."]}, "run_times": {"this_property": ["Our DFT code, r²SCAN single point with density of states (18 atoms, 196 k-points, 1,372-point k-mesh for the density of states): 44 s on 16 vCPUs (AMD EPYC)."]}}